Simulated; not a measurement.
{"formula": "Pd6GaAs", "space_group": "P4/mmm", "property": "relaxed structure and formation energy", "method": {"name": "r²SCAN", "program": "dft", "known_error": "On alloys and other crystals with few anions or none in our tests, it missed measured formation enthalpies by 0.05 eV per atom and volumes by 1.5% on average. Its competing phases and elements may have used any of our builds. Put on one zero, their energies agreed within 0.13 meV per atom in nine of ten, but about one magnetic run in fifty ended in another state."}, "notes": ["A learned potential took the relaxation's first steps, and DFT finished it. No distortion of lower symmetry was looked for, except any that an order of spins or orbitals brings, so the crystal may be unstable against one.", "The hull is built from a list of measured and predicted phases of these elements, in the same method. Most of those were relaxed by a learned potential and then loosely by DFT, which in a few left the potential's cell as it was.", "In our tests the cohesive energies of 22 transition metals missed by 0.4 eV per atom on average, and a compound carries its elements' errors in proportion.", "The states at the Fermi level are averaged over about 0.1 eV.", "A label such as Pd1 counts that element's sites, in the structure's order.", "Our list of phases has no other structure of this formula, so none was compared."], "values": {"formation_energy_eV_per_atom": -0.343, "energy_above_hull_meV_per_atom": 103, "cohesive_energy_eV_per_atom": 4.13, "band_gap_eV": 0.0, "states_at_fermi_level_per_eV_per_atom": 0.36, "unenhanced_sommerfeld_coefficient_mJ_per_K2_per_mol_of_atoms": 0.85, "density_g_per_cm3": 10.95, "volume_Å3_per_atom": 14.85, "magnetic_order": "none", "dimensions_of_bonding": 3, "is_polar": false, "nearest_neighbours_Å": {"Pd–As": 2.75, "Pd–Ga": 2.75, "Pd–Pd": 2.75}, "neighbours": {"Pd1": "4 Ga at 2.75 Å and 8 Pd at 2.75 Å [cuboctahedron]", "Pd2": "4 As at 2.75 Å and 8 Pd at 2.77 Å", "Pd3": "8 Pd (6 at 2.75 and 2 at 2.77 Å), 2 Ga at 2.75 Å and 2 As at 2.77 Å", "Ga": "12 Pd at 2.75 Å [cuboctahedron]", "As": "12 Pd (4 at 2.75 and 8 at 2.77 Å) [AsPd₁₂ cuboctahedron]"}, "shortest_distances_of_other_pairs_Å": {"Ga–Ga": 3.89}, "lowest_mixture_of_other_formulas": [{"formula": "Pd5GaAs", "space_group": "P4/mmm", "share_of_atoms": 0.538, "formation_energy_eV_per_atom": -0.504, "structure_is_from": "the Materials Project"}, {"formula": "Pd5As", "space_group": "C2/m", "share_of_atoms": 0.288, "formation_energy_eV_per_atom": -0.273, "structure_is_from": "the Materials Project"}, {"formula": "Pd13Ga5", "space_group": "C2/m", "share_of_atoms": 0.173, "formation_energy_eV_per_atom": -0.558, "structure_is_from": "the Materials Project"}], "energy_above_that_mixture_meV_per_atom": 103}, "structure": {"cell": {"a": 3.892, "c": 7.842}, "sites": [["Pd", "1a", 0, 0, 0], ["Pd", "1b", 0, 0, 0.5], ["Pd", "4i", 0, 0.5, 0.2487], ["Ga", "1c", 0.5, 0.5, 0], ["As", "1d", 0.5, 0.5, 0.5]], "relaxed_in": "r²SCAN", "before_relaxation": {"source": "a guess, made by putting other elements into a known structure and scaling its cell", "space_group": "P4/mmm", "cell": {"a": 3.93, "c": 7.825}, "sites": [["Pd", "1a", 0, 0, 0], ["Pd", "1b", 0, 0, 0.5], ["Pd", "4i", 0, 0.5, 0.2433], ["Ga", "1c", 0.5, 0.5, 0], ["As", "1d", 0.5, 0.5, 0.5]]}}, "notes_on_the_results": {"notes": ["Through its 4 As, Pd2 shares edges with 12 Pd, and corners with 20 Pd (Pd–As–Pd 120 to 180°). Through its 2 As, Pd3 shares edges with 3 Pd, and corners with 16 Pd (Pd–As–Pd 60 to 180°). That count leaves out Ga.", "The formation energy is relative to fcc Pd (ferromagnetic in r²SCAN, unlike the real metal; the moments lower that metal by about 10 meV per Pd atom), α-Ga and black As (not its usual form).", "No lower state came from starting with parallel spins."]}, "run_times": {"relaxation_and_ground_state": ["The learned potential PET-MAD, first guess at the structure, which DFT may not use (8 atoms): 10 s on 4 vCPUs (AMD EPYC).", "r²SCAN single point, 5 runs (8 atoms): from 5 s (64 k-points, spin-polarised) to 16 s (810 k-points) on 4 vCPUs, summing to 45 s.", "r²SCAN relaxation (8 atoms, 300 k-points, 4 steps): 9 s on 4 vCPUs (AMD EPYC).", "r²SCAN single point with band energies (8 atoms, 384 k-points, bands at 186 k-points): 18 s on 4 vCPUs (Intel Xeon).", "Together these used 5.5 vCPU-minutes."]}}